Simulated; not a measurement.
{"formula": "MgZrRh2", "space_group": "Fm-3m", "property": "orbital make-up of the electronic states", "method": {"name": "r²SCAN, with Löwdin's projections of the states", "program": "our DFT code", "known_error": "In our tests on 61 crystals, our DFT code and VASP agreed within 0.05 eV on a centre and 1 point on a share nine times in ten, but another choice of orbitals often changes a share by 10 to 60% of itself, and typically moves a centre by 0.1 eV, or by 0.3 for an early metal's d and 0.7 for a metal's p."}, "notes": ["Our DFT code projects the states on free atoms' orbitals, made orthogonal by Löwdin's method, and our own script averages over energy, so counts and shares are approximate.", "A shell's centre is the mean energy of the middle 80% of its filled states, over all its element's atoms, and its marks are the means around their 10% and 90% points. Its count includes its share of the bonds, so a formally empty shell has one too.", "Energies are from the Fermi level, and states are counted down to −12 eV, or −17 for Zr 4d. A shell may have gaps between its marks, so its centre is a mean and needn't be a level. Weight in a distant band can pull a mark far out, and the centre too.", "Densities of states are of both spins, and are converged to about 5%, except beside narrow peaks and in dips. Those at the Fermi level are averaged over about 0.1 eV, so beside a steep edge they take in its tail.", "The rest of the states lies in shells that aren't named, such as most elements' outer s, or in no orbital, as between the atoms. Most metals' empty p shells aren't projected on, so their neighbours' counts and shares take in part of that weight."], "structure": {"cell": {"a": 6.367}, "sites": [["Mg", "4a", 0, 0, 0], ["Zr", "4b", 0.5, 0.5, 0.5], ["Rh", "8c", 0.25, 0.25, 0.25]], "relaxed_in": "r²SCAN", "starting_structure": "a calculated one from the Open Quantum Materials Database"}, "values": {"filled_shells": {"Zr 4d": {"electrons_per_atom": 3.0, "centre_eV": -3.1, "lower_mark_eV": -4.8, "upper_mark_eV": -0.8}, "Rh 4d": {"electrons_per_atom": 8.5, "centre_eV": -2.96, "lower_mark_eV": -4.4, "upper_mark_eV": -1.7}}, "states_at_the_fermi_level_per_eV_per_atom": 0.23, "mean_states_per_eV_per_atom_in_ranges_from_the_fermi_level": {"−1.5 to 0 eV": 0.38, "−0.3 to 0 eV": 0.16, "0 to 0.3 eV": 0.33, "0 to 1.5 eV": 0.64}, "shares_at_the_fermi_level_percent": {"Zr 4d": 37, "Rh 4d": 37, "the rest": 26}, "states_at_the_fermi_level_per_eV_per_atom_of_its_element": {"Zr 4d": 0.35, "Rh 4d": 0.17}}, "ground_state": {"method": "r²SCAN", "program": "our DFT code", "energy_above_hull_meV_per_atom": 0, "magnetic_order": "none"}, "notes_on_the_results": {"notes": ["Within 1.5 eV of the Fermi level the density of states, per eV and atom and averaged over about 0.1 eV, is highest (0.83) at +1.35 eV. Within 1.5 eV of the Fermi level it is lowest (0.15) at −0.20 eV."]}, "run_times": {"this_property": ["Our DFT code, r²SCAN single point with density of states (4 atoms, 10×10×10 k-mesh, 18×18×18 k-mesh for the density of states): 11 s on 4 vCPUs (AMD EPYC)."]}}